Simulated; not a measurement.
{"formula": "Sr2La3Ti2O10", "space_group": "Pm", "property": "orbital make-up of the electronic states", "method": {"name": "r²SCAN+U (U = 1.4 eV on Ti), with Löwdin's projections of the states", "program": "our DFT code", "known_error": "In our tests on eleven compounds of Cr to Ni, VASP's U, which acts on other orbitals than our DFT code's, gave the d states 1 to 9 points more of the valence edge, in one made the lowest empty state another band's, and moved the d states' centre up by up to 0.4 eV and the anion's p down by up to 0.6 in the five where those were compared, while another choice of orbitals often changes a share by 10 to 60% of itself."}, "notes": ["Our DFT code projects the states on free atoms' orbitals, made orthogonal by Löwdin's method, and our own script averages over energy, so counts and shares are approximate.", "A shell's centre is the mean energy of the middle 80% of its filled states, over all its element's atoms, and its marks are the means around their 10% and 90% points. Its count includes its share of the bonds, so a formally empty shell has one too.", "What a shell has below the lowest energy that is counted, as in the 2s bands of N, O and F, is left out, so its count can be short.", "Energies are from the valence-band top, and states are counted down to −12 eV. A shell may have gaps between its marks, so its centre is a mean and needn't be a level. Weight in a distant band can pull a mark far out, and the centre too.", "The U lowers the filled states of the shell that it acts on and raises the empty ones, so these figures depend on its size.", "The shares of the highest filled and the lowest empty state are means over any states that are degenerate with them. Those within 0.3 eV can differ, since a flatter band nearby can outweigh that state.", "The rest of the states lies in shells that aren't named, such as most elements' outer s, or in no orbital, as between the atoms. Most metals' empty p shells aren't projected on, so their neighbours' counts and shares take in part of that weight.", "The empty d shell of Sr is projected on for the shares, and not for the counts.", "The d shells of Sr and La are wide enough to take in part of the neighbours' states, so their weight in the filled states can be too high.", "The f shell of La is empty in the free atom, so its count is mixed in from other states, and its weight in the filled states depends much on the projection.", "r²SCAN puts the empty f levels of La too low, so their share of the lowest empty states can be too high.", "The remaining notes are on the crystal's structure and ground state.", "r²SCAN+U can choose the wrong magnetic order, or give one to a crystal that really has none.", "A U can give moments to a compound with one d electron that really has none, as it does the metal SrVO₃, and VO₂, whose ions really pair.", "With a U, an order of the d orbitals can distort a crystal far more than it really does."], "caution": "The crystal's structure or ground state is in some doubt; see the notes after the results.", "structure": {"cell": {"a": 6.855, "b": 5.549, "c": 12.416, "beta": 94.49}, "sites": [["Sr", "1a", 0, 0, 0], ["Sr", "1a", 0.4911, 0, 0.1126], ["Sr", "1b", 0.1308, 0.5, 0.7989], ["Sr", "1b", 0.6294, 0.5, 0.9094], ["La", "1a", 0.2721, 0, 0.5771], ["La", "1a", 0.7209, 0, 0.392], ["La", "1a", 0.7592, 0, 0.7103], ["La", "1b", 0.3536, 0.5, 0.3702], ["La", "1b", 0.8724, 0.5, 0.198], ["La", "1b", 0.8966, 0.5, 0.5117], ["Ti", "1a", 0.1247, 0, 0.2695], ["Ti", "1a", 0.373, 0, 0.8525], ["Ti", "1b", 0.2592, 0.5, 0.0602], ["Ti", "1b", 0.5031, 0.5, 0.6374], ["O", "1a", 0.0858, 0, 0.7918], ["O", "1a", 0.3947, 0, 0.3229], ["O", "1a", 0.6603, 0, 0.9069], ["O", "1a", 0.832, 0, 0.2], ["O", "1a", 0.9354, 0, 0.5593], ["O", "1b", 0.2171, 0.5, 0.5752], ["O", "1b", 0.5444, 0.5, 0.1058], ["O", "1b", 0.6806, 0.5, 0.3436], ["O", "1b", 0.7979, 0.5, 0.7053], ["O", "1b", 0.9702, 0.5, 0.9956], ["O", "2c", 0.0491, 0.2471, 0.3698], ["O", "2c", 0.181, 0.2499, 0.1663], ["O", "2c", 0.3154, 0.2454, 0.9502], ["O", "2c", 0.4362, 0.2405, 0.7406], ["O", "2c", 0.5578, 0.2529, 0.5265]], "relaxed_in": "r²SCAN+U (U = 1.4 eV on Ti)", "starting_structure": "a calculated one from the Materials Project"}, "values": {"filled_shells": {"La 5d": {"electrons_per_atom": 1.2, "centre_eV": -5.15, "lower_mark_eV": -6.3, "upper_mark_eV": -3.8}, "La 4f": {"electrons_per_atom": 0.2, "centre_eV": -4.22, "lower_mark_eV": -5.6, "upper_mark_eV": -3.0}, "Ti 3d": {"electrons_per_atom": 2.0, "centre_eV": -4.82, "lower_mark_eV": -6.6, "upper_mark_eV": -0.1}, "O 2p": {"electrons_per_atom": 5.0, "centre_eV": -4.64, "lower_mark_eV": -6.2, "upper_mark_eV": -3.3}}, "shares_within_0.3_eV_of_the_valence_band_top_percent": {"Ti 3d": 78, "O 2p": 13, "La 5d": 4, "La 4f": 2, "Sr 4d": 2, "the rest": 1}, "shares_within_0.3_eV_of_the_conduction_band_bottom_percent": {"Ti 3d": 69, "O 2p": 9, "La 5d": 9, "La 4f": 7, "Sr 4d": 3, "the rest": 2}, "shares_of_the_highest_filled_state_percent": {"Ti 3d": 82, "O 2p": 14, "Sr 4d": 1, "La 5d": 1, "La 4f": 1, "the rest": 1}, "shares_of_the_lowest_empty_state_percent": {"Ti 3d": 67, "La 5d": 11, "O 2p": 9, "La 4f": 6, "Sr 4d": 5, "the rest": 3}}, "ground_state": {"method": "r²SCAN+U", "program": "our DFT code", "energy_above_hull_meV_per_atom": 37, "magnetic_order": "antiferromagnetic", "kind_of_order_is_decided_in_this_method": false}, "notes_on_the_results": {"notes": ["The remaining notes are on the crystal's structure and ground state.", "The crystal's relaxation began in space group P2_1/m with 34 atoms in the primitive cell, and didn't keep that symmetry.", "Against the structure on which the magnetic orders were first compared, the lowest one's relaxation shifts atoms by up to 0.28 Å.", "The electrons with a U may settle in several states, and this is the lowest that a search found in this cell."]}, "run_times": {"this_property": ["Our DFT code, r²SCAN+U single point with density of states (68 atoms, 4×4×4 k-mesh, 7×7×7 k-mesh for the density of states, spin-polarised): 43 min on 16 vCPUs (Intel Xeon).", "Our DFT code, r²SCAN+U single point with density of states (68 atoms, 4×4×4 k-mesh, 7×7×7 k-mesh for the density of states, spin-polarised): 26 min on 32 vCPUs (Intel Xeon).", "Together these used 25 vCPU-hours.", "Of these, the runs added for the analysis of the shells (methods run: r²SCAN+U) used 12 vCPU-hours.", "Of these, the runs added for the analysis of the band edges (methods run: r²SCAN+U) used 14 vCPU-hours.", "A calculation may also rest on runs that weren't added for it."]}}